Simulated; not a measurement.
{"formula": "Mg6Cu2Ag", "space_group": "Immm", "property": "electric field gradients and quadrupole couplings", "method": {"name": "r²SCAN", "program": "dft", "known_error": "In our tests on 74 crystals, 83 quadrupole couplings of various elements lay typically 10% from the measured ones, and within 25% four times in five, though small ones can be far off."}, "caution": "Some of these results are doubtful; see the notes after them.", "structure": {"cell": {"a": 8.324, "b": 8.654, "c": 9.32}, "sites": [["Mg", "8l", 0, 0.2048, 0.1694], ["Mg", "8m", 0.3018, 0, 0.2487], ["Mg", "8n", 0.3143, 0.2825, 0], ["Cu", "4e", 0.1568, 0, 0], ["Cu", "4i", 0, 0, 0.3723], ["Ag", "2b", 0, 0.5, 0.5], ["Ag", "2d", 0.5, 0, 0.5]], "relaxed_in": "r²SCAN", "starting_structure": "a calculated one from the Alexandria database"}, "values": {"sites": null}, "ground_state": {"method": "r²SCAN", "program": "dft", "energy_above_hull_meV_per_atom": 25, "magnetic_order": "none"}, "notes_on_the_results": {"notes": ["The gradients are for atoms at rest. Vzz is the tensor's principal value of largest size, in 10²¹ V/m², and η its asymmetry. C_Q is the size of eQVzz/h, for ⁶³Cu, which has spin 3/2 and Q = −220 mb (Stone, IAEA, INDC(NDS)-0833, 2021). A site's number counts its element's sites in the structure's order. None is given as a value, since a gradient at Cu didn't settle.", "At Cu1, Vzz = ±3.16 and η = 1.00, so ⁶³Cu has C_Q = 16.8 MHz and its NQR line at 9.69 MHz.", "The gradient at Cu2 didn't settle, since its Vzz of about +0.60 changes by 0.18 on a coarser mesh of k-points.", "By Löwdin's projections, Cu1's d orbitals hold 9.86 electrons, and dxy + dx²−y² − (dxz + dyz)/2 − dz² is −0.01, with z along the axis of Vzz. These counts move charge from anions to cations, so they compare only between sites with like neighbours, and to about 0.03 electron. A positive imbalance makes Vzz more positive, but uneven p orbitals, which aren't counted, often outweigh it.", "Vzz at other sites: Mg1 −0.52, Mg2 +1.35, Mg3 −1.64, Ag1 −9.94, Ag2 −3.46 (with η = 0.94, so of unsure sign).", "At another element's site that isn't called unsure, a coarser mesh of k-points may change the gradient by up to a quarter, or by 0.04 × 10²¹ V/m² where it is small."]}, "run_times": {"this_property": ["r²SCAN single point with electric field gradients, 2 runs (18 atoms): 30 s (256 k-points) and 38 s (576 k-points) on 16 vCPUs (Intel Xeon).", "r²SCAN single point (18 atoms, 288 k-points): 17 s on 16 vCPUs (AMD EPYC).", "Together these used 23 vCPU-minutes."]}}